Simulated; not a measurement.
{"formula": "Cd2RuF8", "space_group": "C2/m", "property": "Bader charges", "method": {"name": "r²SCAN, with Bader's analysis of the density", "program": "our DFT code", "known_error": "In our tests on over 100 crystals, our DFT code's and VASP's mean charges of an element differed by 0.01 e in the median, and by about 0.3 e at most, in perchlorates, where our DFT code's match a calculation with all the electrons."}, "notes": ["Sites are numbered by element in the order of the structure's list, and are given only where an element's atoms differ by 0.05 e or more.", "A Bader charge is not an oxidation state: in a salt it's usually smaller, and in an alloy it also counts how the atoms share the space.", "Our own script averages the atoms' charges, and gives any maximum of the density on a bond between two like atoms of a non-metal or metalloid to those atoms.", "The remaining notes are on the crystal's structure and ground state.", "r²SCAN can choose the wrong magnetic order, or give one to a crystal that really has none."], "caution": "The crystal's structure or ground state is in some doubt; see the notes after the results.", "structure": {"cell": {"a": 9.561, "b": 7.24, "c": 4.45, "beta": 88.96}, "sites": [["Cd", "4i", 0.3621, 0, 0.2463], ["Ru", "2a", 0, 0, 0], ["F", "4i", 0.136, 0, 0.3173], ["F", "4i", 0.4045, 0, 0.7428], ["F", "8j", 0.1136, 0.1911, 0.8233]], "relaxed_in": "r²SCAN", "starting_structure": "a calculated one from the Alexandria database"}, "values": {"mean_charges_e": {"Cd": 1.55, "Ru": 2.24, "F": -0.67}, "charges_of_unlike_sites_e": {"F1": -0.63, "F2": -0.75, "F3": -0.64}, "mean_basin_volumes_Å3": {"Cd": 14.8, "Ru": 10.4, "F": 14.3}}, "ground_state": {"method": "r²SCAN", "program": "our DFT code", "energy_above_hull_meV_per_atom": 46, "magnetic_order": "antiferromagnetic", "kind_of_order_is_decided_in_this_method": false}, "notes_on_the_results": {"notes": ["The remaining notes are on the crystal's structure and ground state.", "The magnetic order is undecided, since the lowest states are too close to rank with confidence.", "Without a U, the gap in r²SCAN of a compound with moments on an open d shell can be several times too narrow.", "The ground state leaves out spin–orbit coupling, which is strong on Ru, and can change or remove the moments, and with them the order and any gap."]}, "run_times": {"this_property": ["Our DFT code, r²SCAN single point with Bader charges (22 atoms, 5×5×5 k-mesh, spin-polarised): 32 s on 16 vCPUs (Intel Xeon)."]}}